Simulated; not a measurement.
{"formula": "LaMn10Si2", "space_group": "C2", "property": "magnetic moments under pressure", "method": {"name": "r²SCAN, from cells of slightly less and more volume with the shape and atoms relaxed, at 0 K", "program": "dft", "known_error": "In our tests of r²SCAN on three strongly magnetic metals, the net moment's fall with pressure was within 12% of the measured one in two of them, but three times too small in YFe₂, and in 29 crystals whose d ln m/d ln V was 1 or more, another meta-GGA found no magnetic order in half, and typically differed by a factor of two in the rest."}, "notes": ["r²SCAN can give V, Cr or Mn moments that are too large, or that the real metal lacks, and may then make it far too soft. In one test, on ten metals in which a third or more of the atoms were of those elements and had at least 1 μB, three bulk moduli were 24 to 43% below the measured ones, and the rest within 18%.", "The remaining notes are on the crystal's structure and ground state.", "A non-collinear magnetic order, of which none was calculated, may be lower.", "r²SCAN can give a metal moments that are too large, or that the real one lacks, and can choose the wrong order.", "r²SCAN's large moments on Mn made several metals' volumes over 5% too large in our tests."], "caution": "The crystal's structure or ground state is in some doubt; see the notes after the results.", "values": {"log_moment_slope_with_log_volume": 1.03, "hydrostatic_bulk_modulus_GPa": 65.5}, "structure": {"cell": {"a": 12.542, "b": 5.006, "c": 8.722, "beta": 134.04}, "sites": [["La", "2a", 0, 0, 0], ["Mn", "4c", 0.0006, 0.9935, 0.6431], ["Mn", "4c", 0.0035, 0.517, 0.2166], ["Mn", "4c", 0.1386, 0.5329, 0.6402], ["Mn", "4c", 0.2385, 0.2521, 0.9881], ["Mn", "4c", 0.2433, 0.2771, 0.4951], ["Si", "4c", 0.2319, 0.5209, 0.2335]], "relaxed_in": "r²SCAN", "starting_structure": "a guess, made by putting other elements into a structure that a learned potential had relaxed, and scaling its cell"}, "ground_state": {"method": "r²SCAN", "program": "dft", "energy_above_hull_meV_per_atom": 89, "magnetic_order": "antiferromagnetic"}, "notes_on_the_results": {"notes": ["With 2% less and more volume (steps of 0.02 in ln V), and the shape and atoms relaxed, in the same magnetic order, the pressure changes by +1.37 and −1.25 GPa, which is a bulk modulus of 65.5 GPa. Each 1% of volume changes a by 0.29%, b by 0.42% and c by 0.28%, and the angles too.", "The integral of the spin density's size, which is 2.79 μB per atom, changes by −2.12% when squeezed and by +2.02% when stretched, so d ln m/d ln V is 1.03.", "The remaining notes are on the crystal's structure and ground state.", "The crystal's relaxation began in space group Immm with 13 atoms in the primitive cell, and didn't keep that symmetry.", "Against the structure on which the magnetic orders were first compared, the lowest one's relaxation strains the crystal by up to 1.4% and shifts atoms by up to 0.12 Å."]}, "run_times": {"this_property": ["r²SCAN relaxation in a fixed cell, 7 runs (13 atoms, 500 k-points, spin-polarised): from 3.2 min to 7.8 min (both of those: 5 steps) on 16 vCPUs, summing to 42 min."]}}